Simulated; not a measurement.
{"formula": "AgIn5S8", "space_group": "F-43m", "property": "spin–orbit splittings at the band edges", "method": {"name": "r²SCAN with spin–orbit coupling", "program": "dft", "known_error": "In our tests on 11 semiconductors with no atom heavier than tellurium, r²SCAN's split-off energies were typically 5% under the measured ones (in Carrier and Wei, arXiv:cond-mat/0403409), while its gaps are usually too narrow, and its spin splittings have had only one test against measurement (Sakano et al., arXiv:1205.3005)."}, "notes": ["The bands, and so the gap, were made self-consistent with spin–orbit coupling, with no atom moved.", "Coordinates of k are in the reciprocal axes of the conventional cell.", "The remaining notes are on the crystal's structure and ground state.", "r²SCAN puts Cu's and Ag's filled d levels too high, so such a compound's gap is typically 0.6 to 1.1 eV too narrow, and can close."], "caution": "The crystal's structure or ground state is in some doubt; see the notes after the results.", "structure": {"cell": {"a": 10.882}, "sites": [["Ag", "4a", 0, 0, 0], ["In", "4c", 0.25, 0.25, 0.25], ["In", "16e", 0.6309, 0.6309, 0.6309], ["S", "16e", 0.3839, 0.3839, 0.3839], ["S", "16e", 0.8676, 0.8676, 0.8676]], "relaxed_in": "r²SCAN", "starting_structure": "a calculated one from the Materials Project"}, "values": {"r²SCAN_gap_without_the_coupling_eV": 0.45, "r²SCAN_gap_with_the_coupling_eV": 0.44, "valence_top_at": "near k = (0.42, 0.42, 0)", "conduction_bottom_at": "Γ", "valence_spin_splitting_meV": 11, "conduction_spin_splitting_meV": 0, "conduction_spin_splitting_coefficient_α_eV_Å": "under 0.05"}, "measured": ["Measured on AgIn5S8 (alloy, Fd-3m): band gap 1.84 eV (ellipsometry)."], "ground_state": {"method": "r²SCAN", "program": "dft", "energy_above_hull_meV_per_atom": 0, "magnetic_order": "none"}, "notes_on_the_results": {"notes": ["Without the coupling, neither edge is a threefold level that lies clear of the other bands, so no split-off energy is given.", "Spins at the valence edge: the band's two branches lie 11 meV apart. The edge is a valley away from the k-points at which time reversal makes them meet, so it has no linear coefficient.", "Spins at the conduction edge: the band's two branches lie within 1 meV of each other. Near Γ they have no splitting that is linear in k, or one with a coefficient under 0.05 eV Å.", "The remaining notes are on the crystal's structure and ground state.", "Learned potentials relaxed some other structures of this formula and put them higher, and DFT didn't calculate them, so one may still be lower."]}, "run_times": {"this_property": ["r²SCAN+SOC single point with band energies (14 atoms, 4×4×4 k-mesh, with a search for the band edges over many further k-points): 33 s on 16 vCPUs (AMD EPYC)."]}}